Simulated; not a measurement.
{"formula": "ScCoNiP2", "space_group": "I-4m2", "property": "relaxed structure and formation energy", "method": {"name": "r²SCAN", "program": "dft", "known_error": "On magnetic metals in our tests, it missed measured formation enthalpies by 0.08 eV per atom and volumes by 2% on average. Its competing phases and elements may have used any of our builds. Put on one zero, their energies agreed within 0.13 meV per atom in nine of ten, but about one magnetic run in fifty ended in another state."}, "notes": ["A learned potential took the relaxation's first steps, and DFT finished it. No distortion of lower symmetry was looked for, except any that an order of spins or orbitals brings, so the crystal may be unstable against one.", "The hull is built from a list of measured and predicted phases of these elements, in the same method. Most of those were relaxed by a learned potential and then loosely by DFT, which in a few left the potential's cell as it was.", "In our tests the cohesive energies of 22 transition metals missed by 0.4 eV per atom on average, and a compound carries its elements' errors in proportion.", "The states at the Fermi level are averaged over about 0.1 eV.", "Our list of phases has no other structure of this formula, so none was compared.", "r²SCAN puts the magnetic metals Cr, Fe and Co too low in energy beside many of their compounds, so one that has been made can seem unstable, most of all where that element is among its competing phases. In our tests, the formation energies of CoSb, Co₂P, Zr₂Co, HfCo₂, FeGe, FeSi and Cr₃Si lay about 0.1 to 0.2 eV per atom above measured ones, but those of Pt's alloys with Cr or Fe (CrPt₃, FePt, FePt₃ and Fe₃Pt) lay about as far below.", "r²SCAN can give a metal moments that are too large, or that the real one lacks, and can choose the wrong order."], "structure": {"cell": {"a": 3.697, "c": 9.349}, "sites": [["Sc", "2a", 0, 0, 0], ["Co", "2c", 0, 0.5, 0.25], ["Ni", "2d", 0, 0.5, 0.75], ["P", "4e", 0, 0, 0.3819]], "relaxed_in": "r²SCAN", "before_relaxation": {"source": "a calculated one from the Alexandria database", "space_group": "I-4m2", "cell": {"a": 3.741, "c": 9.282}, "sites": [["Sc", "2a", 0, 0, 0], ["Co", "2c", 0, 0.5, 0.25], ["Ni", "2d", 0, 0.5, 0.75], ["P", "4e", 0, 0, 0.3804]]}}, "values": {"formation_energy_eV_per_atom": -0.974, "energy_above_hull_meV_per_atom": 35, "cohesive_energy_eV_per_atom": 5.01, "band_gap_eV": 0.0, "states_at_fermi_level_per_eV_per_atom": 0.43, "unenhanced_sommerfeld_coefficient_mJ_per_K2_per_mol_of_atoms": 1.01, "density_g_per_cm3": 5.83, "volume_Å3_per_atom": 12.78, "magnetic_order": "antiferromagnetic", "kind_of_order_is_decided_in_this_method": true, "net_moment_μB_per_formula_unit": 0.0, "dimensions_of_bonding": 3, "is_polar": false, "nearest_neighbours_Å": {"P–P": 2.21, "Co–P": 2.22, "Ni–P": 2.22, "Sc–P": 2.84}, "neighbours": {"Sc": "8 P at 2.84 Å, 4 Co at 2.98 Å, 4 Ni at 2.98 Å and 4 Sc at 3.70 Å [2 more P at 3.57 Å]", "Co": "4 P at 2.22 Å, 4 Ni at 2.61 Å and 4 Sc at 2.98 Å [CoP₄ tetrahedron]", "Ni": "4 P at 2.22 Å, 4 Co at 2.61 Å and 4 Sc at 2.98 Å [NiP₄ tetrahedron]", "P": "1 P at 2.21 Å, 2 Co at 2.22 Å, 2 Ni at 2.22 Å and 4 Sc at 2.84 Å"}, "shortest_distances_of_other_pairs_Å": {"Co–Co": 3.7, "Ni–Ni": 3.7}, "lowest_mixture_of_other_formulas": [{"formula": "Sc2Ni12P7", "space_group": "P-6", "share_of_atoms": 0.35, "formation_energy_eV_per_atom": -0.796, "structure_is_from": "the Materials Project"}, {"formula": "ScCo5P3", "space_group": "Pnma", "share_of_atoms": 0.319, "formation_energy_eV_per_atom": -0.786, "structure_is_from": "the Materials Project"}, {"formula": "ScP", "space_group": "Fm-3m", "share_of_atoms": 0.263, "formation_energy_eV_per_atom": -1.693, "structure_is_from": "the Materials Project"}, {"formula": "CoP2", "space_group": "P2_1/c", "share_of_atoms": 0.069, "formation_energy_eV_per_atom": -0.519, "structure_is_from": "the Materials Project"}], "energy_above_that_mixture_meV_per_atom": 35}, "notes_on_the_results": {"notes": ["Through its 8 P, Sc shares faces with 4 Sc, edges with 4 Sc, 4 Co and 4 Ni, and corners with 8 Co and 8 Ni. Through its 4 P, Co shares edges with 4 Sc and 4 Ni, and corners with 8 Sc and 4 Co (Co–P–Co 113°). Through its 4 P, Ni shares edges with 4 Sc and 4 Co, and corners with 8 Sc and 4 Ni (Ni–P–Ni 113°).", "The formation energy is relative to hcp Sc (ferromagnetic in r²SCAN, unlike the real metal; the moments lower that metal by about 40 meV per Sc atom), ferromagnetic fcc Co (lower in r²SCAN than its usual form), ferromagnetic fcc Ni and black P (measured enthalpies usually start from red P or else from white P, which lies higher)."]}, "run_times": {"relaxation_and_ground_state": ["The learned potential PET-OMat, first guess at the structure, which DFT may not use (5 atoms): 10 s on 4 vCPUs (AMD EPYC).", "r²SCAN single point, 9 runs: from 7 s (5 atoms, 147 k-points, spin-polarised) to 26 s (5 atoms, 1,568 k-points, spin-polarised) on 4 vCPUs (AMD EPYC), summing to 2.4 min.", "r²SCAN single point, 7 runs (spin-polarised): from 11 s (10 atoms, 432 k-points, light settings) to 27 s (20 atoms, 216 k-points, light settings) on 16 vCPUs (AMD EPYC), summing to 2.2 min.", "r²SCAN relaxation (5 atoms, 576 k-points, spin-polarised, 4 steps): 19 s on 4 vCPUs (AMD EPYC).", "r²SCAN relaxation, 2 runs (10 atoms, spin-polarised, 5 steps): 23 s (288 k-points) and 30 s (784 k-points) on 16 vCPUs (AMD EPYC).", "r²SCAN single point with band energies (10 atoms, 784 k-points, bands at 178 k-points, spin-polarised): 26 s on 16 vCPUs (AMD EPYC).", "Together these used 68 vCPU-minutes."]}}